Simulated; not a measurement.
{"fragment": "Si2Cl6", "formula": "Si2Cl6", "face": "C54-TiSi₂(111)", "about": "Part of a network of reactions for the thermal atomic layer deposition of TiSi2 on itself. The slab was cut from the crystal at rev-vdW-DF2's lattice (a = 4.805, b = 8.267, c = 8.541 Å), and is 6.9 Å thick, with its lowest 42% of atoms held and Si outermost. In rev-vdW-DF2 it had the lowest surface energy of 26 endings of 9 low-index faces that aren't polar, each in its smallest cell, at chemical potentials midway between those of the film's equilibria with its two neighbouring solids. In rev-vdW-DF2's tests of this slab with Cl, CO and an adatom, a finer k-mesh than the energies' moved an energy of adsorption by up to 0.01 eV (1.1%), a wider cell (where the site was the same) by 0.006 eV (0.5%), and more held layers by 0.04 eV (3.5%), where the percentages are of those energies' mean size. The film is taken to be this form of the crystal, though it may grow in another, or be amorphous.", "method": "Plane-wave PAW DFT. rev-vdW-DF2 made the structures and vibrations, from starts that learned potentials proposed, and r²SCAN+rVV10, optB88-vdW and RPBE are single points on those structures. optB88-vdW is close kin to rev-vdW-DF2, so their agreement shows little, and RPBE has no dispersion, so it binds large fragments too weakly. A star marks what is adsorbed. Each fragment is alone in its cell on a clean face, where a film that grows is crowded and rough. Energies are electronic, with no zero-point energy unless they say so. The slab is Ti24Si48, with its lowest 30 atoms held, in a cell of 1.36 nm² by 25 Å, with a dipole correction. Its k-mesh is 2×2 shifted for structures and 3×3 for energies, which are extrapolated from a Gaussian smearing of 0.2 eV. Each energy had a search for lower electronic states. rev-vdW-DF2's also tested for a magnet, and the other methods have spin only where it found one. Free molecules and solids were relaxed in rev-vdW-DF2 too, in cells and meshes of their own, and each method has one cutoff for them and the slab. Atoms count as bonded within 1.22 times the sum of their covalent radii plus 0.1 Å, and hollows of different stacking aren't told apart. Wavenumbers are with the slab held still, so by the reduced mass the stretch of a bond to one of its atoms is too low, by up to about half where that atom is much the lighter.", "search": "The learned potential PET-MAD relaxed 112 starts, which were made by bringing the free molecule down onto the face, so a form that lies behind a barrier isn't among them. It then tried 96 changes to the lowest. Another learned potential relaxed 144 more starts. DFT relaxed 5 of the proposed structures.", "known_errors": ["Against 9 binding energies of H, O and small molecules on Ru, Rh and Ir, derived from measurements, the mean absolute error was 0.33 eV (29% of the mean size) in rev-vdW-DF2, 0.49 (43%) in r²SCAN+rVV10, 0.33 (29%) in optB88-vdW and 0.29 (25%) in RPBE. In rev-vdW-DF2, all of them were too strong. RPBE's error is mostly that of NH₃ and two alkanes, which it binds too weakly or not at all. In rev-vdW-DF2, 7 differences between them of over 0.2 eV (0.61 on average) were 25% off, and 100% had the right sign. So rev-vdW-DF2 missed our pass mark (0.2 eV and 25%, with differences under 50% off and 85% right in sign). Trends between faces are barely tested. No measured case had a halogen, a precursor or a large ligand, or was on Mo or a compound.", "A random 75 early fragments were searched again, about three times as hard and from another seed. In rev-vdW-DF2 that found a state over 0.1 eV lower (3% of a mean formation energy) in 6 of them, by at most 0.8 eV. The larger ones among them had had about 50 to 65 starts on PET-MAD, where later ones have 112."], "adsorption_energy_eV": {"reaction": "Si2Cl6(g) → Si2Cl6*", "rev-vdW-DF2": -0.49, "r²SCAN+rVV10": -0.5, "optB88-vdW": -0.65, "RPBE": 0.38, "range": "1.03 eV, 204% of their mean size (0.16 eV without RPBE)", "signs": "differ, but only by RPBE's"}, "formation_energy_eV": {"reaction": "6 HCl(g) + 2 SiH4(g) → Si2Cl6* + 7 H2(g)", "rev-vdW-DF2": -5.24, "r²SCAN+rVV10": -5.42, "optB88-vdW": -5.56, "RPBE": -3.63, "range": "1.93 eV, 39% of their mean size (0.32 eV without RPBE)", "signs": "agree"}, "desorption": {"about": "Whole, by detailed balance with an ideal gas, assuming that every collision sticks with no barrier, on 15 sites a nm². It may react sooner. The adsorbate's atoms vibrate harmonically on a rigid slab, with imaginary modes and those under 50 cm⁻¹ raised to that, which understates the entropy of what is loosely bound.", "°C": [200, 300, 400], "rev-vdW-DF2_zero_point_change_on_adsorbing_eV": 0.02, "free_energy_of_adsorption_at_10_Pa_eV": {"rev-vdW-DF2": [0.82, 1.08, 1.34], "r²SCAN+rVV10": [0.81, 1.07, 1.33], "optB88-vdW": [0.67, 0.92, 1.18]}, "log10_rate_constant_per_s": {"rev-vdW-DF2": [12.4, 13.1, 13.6], "r²SCAN+rVV10": [12.4, 13.1, 13.6], "optB88-vdW": [10.8, 11.8, 12.4], "range": [1.6, 1.3, 1.2]}, "unbound_at_this_structure_or_too_weakly_bound_for_a_rate_in": ["RPBE"]}, "in_rev-vdW-DF2": {"bonded": "no bond to the slab", "bonds_to_the_slab_Å": "none, and the nearest contact is 3.63 Å", "own_bonds_Å": {"Cl1–Si2": 2.05, "Si2–Cl3": 2.05, "Si2–Cl4": 2.05, "Si2–Si5": 2.37, "Si5–Cl6": 2.05, "Si5–Cl7": 2.05, "Si5–Cl8": 2.05}, "bader_charge_e": -0.08, "bader_charges_e": {"Cl1": -0.73, "Si2": 2.14, "Cl3": -0.73, "Cl4": -0.71, "Si5": 2.15, "Cl6": -0.71, "Cl7": -0.74, "Cl8": -0.73}, "work_function_eV": {"clean": 4.68, "with_it": 4.64}, "largest_move_of_a_slab_atom_Å": 0.01, "wavenumbers_cm-1": "5 10 14 21 28 32 33 75 77 113 115 128 161 166 195 198 226 325 430 558 560 565 579 581", "structure_Å": "Cl1 0.00 0.00 3.06; Si2 -1.36 -1.27 3.93; Cl3 -1.40 -3.03 2.87; Cl4 -0.76 -1.68 5.84; Si5 -3.50 -0.27 3.97; Cl6 -3.94 0.28 5.89; Cl7 -3.53 1.41 2.79; Cl8 -4.91 -1.59 3.31"}, "run_times": ["a search for a fragment's poses with the learned potential PET-MAD (80 atoms): 564 s on 16 vCPUs (AMD EPYC).", "relaxations with a learned potential, and not DFT (80 atoms): 18 s on one shared H100.", "rev-vdW-DF2 relaxation of a slab, 6 runs (72 to 80 atoms): 25 to 262 s each on 16 vCPUs (AMD EPYC).", "rev-vdW-DF2 single point on a slab, with a search for lower electronic states, 3 runs (72 to 80 atoms): 14 to 311 s each on 16 vCPUs (AMD EPYC).", "r²SCAN+rVV10 single point on a slab, with a search for lower electronic states, 2 runs (72 to 80 atoms): 85 to 155 s each on 16 vCPUs (AMD EPYC).", "optB88-vdW single point on a slab, with a search for lower electronic states, 2 runs (72 to 80 atoms): 27 to 47 s each on 16 vCPUs (AMD EPYC).", "RPBE single point on a slab, with a search for lower electronic states, 2 runs (72 to 80 atoms): 19 to 24 s each on 16 vCPUs (AMD EPYC).", "rev-vdW-DF2 force constants of an adsorbate by finite differences in the DFT code, 2 runs (80 atoms): 420 to 484 s each on 16 vCPUs (AMD EPYC)."]}